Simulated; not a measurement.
{"formula": "Se2S", "space_group": "P1", "property": "Pockels effect", "method": {"name": "r²SCAN perturbation theory for χ⁽²⁾, the Raman tensors and the Born charges, and r²SCAN+rVV10 finite displacements for the vibrations at Γ, in a clamped cell at 0 K and at low optical frequency", "program": "The DFT code, with our own scripts for combining those by Veithen, Gonze and Ghosez's formula", "known_error": "In our tests on three crystals whose gaps in r²SCAN are under 1.5 eV, CdSe's r was 0.9 times the measured one, GaAs's 1.4 times, and CuCl's had the wrong sign."}, "notes": ["r is in Voigt's notation, with x along a and y in the plane of a and b. Symmetry gives the entries that aren't listed, and all change sign in the inverted crystal.", "Each largest value is over all polarisations of the light and directions of the field. The field's sense, which isn't given, is the one that makes r positive, and its parts' signs follow that.", "A field E changes the refractive index n by −n³rE/2.", "The electrons' and the ions' parts are given for the six largest entries only.", "The remaining notes are on the crystal's structure and ground state.", "The gap in r²SCAN+rVV10 is typically 20 to 30% too narrow, by our tests."], "caution": "The crystal's structure or ground state is in some doubt; see the notes after the results.", "structure": {"cell": {"a": 5.68, "b": 5.726, "c": 5.584, "alpha": 81.74, "beta": 88.68, "gamma": 78.94}, "sites": [["Se", "1a", 0, 0, 0], ["Se", "1a", 0.0288, 0.5848, 0.1151], ["Se", "1a", 0.4522, 1.001, 0.5598], ["Se", "1a", 0.631, 0.5391, 0.1909], ["S", "1a", 0.0604, 0.0471, 0.6067], ["S", "1a", 0.5773, 0.6106, 0.5678]], "relaxed_in": "r²SCAN+rVV10", "starting_structure": "a calculated one from the Alexandria database"}, "values": {"largest_r_pm_per_V": 3.76, "largest_n3r_pm_per_V": 45.0, "largest_n3r_over_the_permittivity_along_the_field_pm_per_V": 8.43, "of_the_largest_r": {"light_polarised": "at θ = 83° from z and φ = 85° from x", "field": "at θ = 85° from z and φ = 94° from x", "electrons_part_pm_per_V": 3.06, "ions_part_pm_per_V": 0.7, "clamped_permittivity_along_the_field": 5.37, "vibrations_that_give_most": [{"frequency_cm-1": 255, "part_pm_per_V": 0.59, "kinetic_energy": "98% on Se"}, {"frequency_cm-1": 117, "part_pm_per_V": -0.19, "kinetic_energy": "76% on Se and 24% on S"}, {"frequency_cm-1": 102, "part_pm_per_V": 0.17, "kinetic_energy": "79% on Se and 21% on S"}]}, "of_the_largest_n3r": {"light_polarised": "at θ = 78° from z and φ = 94° from x", "field": "at θ = 84° from z and φ = 94° from x", "refractive_index": 2.306, "r_pm_per_V": 3.67, "electrons_part_pm_per_V": 3.01, "ions_part_pm_per_V": 0.66, "vibrations_that_give_most": [{"frequency_cm-1": 255, "part_pm_per_V": 0.54, "kinetic_energy": "98% on Se"}, {"frequency_cm-1": 117, "part_pm_per_V": -0.18, "kinetic_energy": "76% on Se and 24% on S"}]}, "r_pm_per_V": {"r22": -3.65, "r11": -1.22, "r12": -0.76, "r33": -0.53, "r31": -0.49, "r51": -0.49, "r42": -0.46, "r23": -0.36, "r13": -0.3, "r63": 0.3, "r62": -0.28, "r21": 0.27, "r53": -0.16, "r32": -0.13, "r41": 0.1, "r52": -0.04, "r43": -0.03, "r61": -0.03}, "electrons_parts_pm_per_V": {"r22": -3.03, "r11": -0.79, "r12": -0.22, "r33": -0.37, "r31": -0.01, "r51": -0.28}, "ions_parts_pm_per_V": {"r22": -0.62, "r11": -0.43, "r12": -0.53, "r33": -0.16, "r31": -0.49, "r51": -0.21}, "refractive_indices_for_light_polarised": {"at θ = 42° from z and φ = −2° from x": 2.099, "at θ = 88° from z and φ = −94° from x": 2.279, "at θ = 48° from z and φ = 175° from x": 2.892}}, "ground_state": {"method": "r²SCAN+rVV10", "program": "dft", "energy_above_hull_meV_per_atom": 59, "magnetic_order": "none"}, "notes_on_the_results": {"notes": ["The electrons' response keeps r²SCAN's own gap, which is about 1.5 eV on its k-mesh, though a mesh can miss the band edges. The cell is clamped, as above its acoustic resonances, so the part that a piezoelectric strain adds is left out.", "The ratio of n³r to the clamped permittivity along the field is largest for about the same light and field as n³r. That permittivity is 5.30.", "The remaining notes are on the crystal's structure and ground state.", "The crystal's relaxation moved far from the starting structure.", "Another structure of this formula, one built by analogy with a form of TeSe₂, in space group C2, lies 24 meV per atom below the crystal."]}, "run_times": {"this_property": ["r²SCAN DFPT Raman tensors and χ⁽²⁾ with their ground state (6 atoms, 4×4×4 k-mesh, 9×9×9 k-mesh for the density and further k-points of its own for the field's response): 4.7 min on 16 vCPUs (AMD EPYC).", "r²SCAN+rVV10 finite-difference Γ-point phonons with their ground state (6 atoms, 144 k-points): 92 s on 16 vCPUs (AMD EPYC).", "r²SCAN DFPT permittivity and Born charges with their ground state (6 atoms, 144 k-points, further k-points of its own for the field's response): 60 s on 16 vCPUs (AMD EPYC).", "Together these used 1.9 vCPU-hours."]}}